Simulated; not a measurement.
{"material": "amorphous Ta₀.₉La₀.₁O₁.₇₅N₀.₄₄ on 4H-SiC", "family": "amorphous insulators on GaN and silicon carbide", "design": {"channel": "4H-SiC", "host": "Ta", "guest": "La", "share": 0.1, "nitrogen": 0.2}, "what": "one periodic stack of amorphous Ta₀.₉La₀.₁O₁.₇₅N₀.₄₄ and 4H-SiC(0001), with two interfaces", "formula": "La3Ta26C120H24N15O59Si120", "method": "Quenched from the melt with the learned potential PET-MAD, and partly relaxed in r²SCAN with the channel's inner planes held. The barriers use this stack's line-up, HSE06 edges for the channel, and dielectric-dependent PBE0 edges for the vibrating glass. The channel is two mirrored halves, whose backs are capped with hydrogen and face each other across a gap.", "check_against_measurements": {"summary": "Barriers for holes were compared with 18 photoemission values from three groups, mostly of simple oxides on GaN. A change of insulator within one group's values was 0.63 eV off, against 1.03 eV for predicting no change, but among the metal oxides alone it was hardly better than predicting no change. Barriers for electrons failed the same check (1.6 eV off, no better than no change), and oxynitrides, the interface's own dipole and the other properties are unchecked.", "properties": {"barrier for holes": {"bar": "missed, with an error in a change of 0.63 eV, where 0.5 was allowed and predicting no change gives 1.03", "least_change_taken_as_resolved": "0.65 eV"}}, "failed": {"barrier for electrons": "an error in a change of 1.63 eV, against a bar of 0.50 and 1.60 for predicting no change"}}, "known_limit": "Against 12 measured cases on GaN and SiC, ten of this method's conduction edges were within about 0.8 eV, as often high as low. MgO's was about 3 eV too low, and that of an oxide of Al and Ti 1.5 eV too high. So a change in the barrier for electrons between insulators was no better than predicting none.", "caveats": ["By our own rule, a cell is partly crystallised if its cations' strongest Bragg peak is over half a perfect crystal's. Glassy ones have 0.15 to 0.4 of it, and some lie between.", "The hybrid's gaps of these glasses can miss those of real films by about 2 eV either way. Silica's is 9.9 eV against a measured 8.9 (Afanas'ev and Stesmans, 2000), and MgO's barriers on GaN are 2.3 eV for holes and 0.1 for electrons, against a measured 1.2 and 2.8 (Supardan and colleagues, 2019)."], "quench_ps": 13.8, "partly_crystallised": false, "strongest_bragg_peak_of_the_cations": 0.339, "barriers_ev": {"electrons": 0.084, "holes": 1.167}, "r2scan_gap_at_one_k_point_ev": 2.636, "largest_force_left_ev_angstrom": 0.049, "structure_from_learned_potential": {"lattice_angstrom": [[9.228, 5.328, 0.0], [-9.228, 5.328, 0.0], [0.0, 0.0, 44.911]], "sites_fractional": [["Si", 0.0015, 0.5051, 0.6108], ["Si", 0.1684, 0.8362, 0.6101], ["Si", 0.0046, 0.002, 0.6094], ["Si", 0.1682, 0.3308, 0.6117], ["Si", 0.3341, 0.6665, 0.6096], ["Si", 0.3358, 0.1668, 0.6092], ["Si", 0.5028, 0.5024, 0.6099], ["Si", 0.6664, 0.8379, 0.6119], ["Si", 0.4988, 0.0007, 0.6107], ["Si", 0.6707, 0.3351, 0.6086], ["Si", 0.8365, 0.6699, 0.6107], ["Si", 0.8297, 0.1624, 0.6112], ["C", 0.1679, 0.668, 0.5964], ["C", 0.3344, 0.0005, 0.5959], ["C", 0.1695, 0.1684, 0.5957], ["C", 0.3335, 0.499, 0.5964], ["C", 0.4993, 0.8345, 0.5964], ["C", 0.503, 0.3354, 0.5958], ["C", 0.6689, 0.6706, 0.5975], ["C", 0.8355, 0.0006, 0.5967], ["C", 0.6666, 0.1659, 0.5963], ["C", 0.8357, 0.5027, 0.596], ["C", 0.0015, 0.8345, 0.5959], ["C", 0.9997, 0.3338, 0.5986], ["Si", 0.1668, 0.6668, 0.5542], ["Si", 0.3335, 0.9998, 0.554], ["Si", 0.1672, 0.1673, 0.5539], ["Si", 0.3331, 0.4994, 0.5543], ["Si", 0.4998, 0.8335, 0.5544], ["Si", 0.5003, 0.3337, 0.5539], ["Si", 0.6671, 0.6678, 0.5547], ["Si", 0.8335, 1.0, 0.5545], ["Si", 0.6665, 0.1661, 0.5541], ["Si", 0.8339, 0.5006, 0.554], ["Si", 0.0001, 0.8335, 0.5541], ["Si", 0.9999, 0.3333, 0.555], ["C", 0.1667, 0.5, 0.5402], ["C", 0.3333, 0.8333, 0.5402], ["C", 0.1667, 1.0, 0.5402], ["C", 0.3333, 0.3333, 0.5402], ["C", 0.5, 0.6667, 0.5402], ["C", 0.5, 0.1667, 0.5402], ["C", 0.6667, 0.5, 0.5402], ["C", 0.8333, 0.8333, 0.5402], ["C", 0.6667, 1.0, 0.5402], ["C", 0.8333, 0.3333, 0.5402], ["C", 0.0, 0.6667, 0.5402], ["C", 0.0, 0.1667, 0.5402], ["Si", 0.1667, 0.5, 0.4981], ["Si", 0.3333, 0.8333, 0.4981], ["Si", 0.1667, 1.0, 0.4981], ["Si", 0.3333, 0.3333, 0.4981], ["Si", 0.5, 0.6667, 0.4981], ["Si", 0.5, 0.1667, 0.4981], ["Si", 0.6667, 0.5, 0.4981], ["Si", 0.8333, 0.8333, 0.4981], ["Si", 0.6667, 1.0, 0.4981], ["Si", 0.8333, 0.3333, 0.4981], ["Si", 0.0, 0.6667, 0.4981], ["Si", 0.0, 0.1667, 0.4981], ["C", 0.1667, 0.6667, 0.484], ["C", 0.3333, 0.0, 0.484], ["C", 0.1667, 0.1667, 0.484], ["C", 0.3333, 0.5, 0.484], ["C", 0.5, 0.8333, 0.484], ["C", 0.5, 0.3333, 0.484], ["C", 0.6667, 0.6667, 0.484], ["C", 0.8333, 0.0, 0.484], ["C", 0.6667, 0.1667, 0.484], ["C", 0.8333, 0.5, 0.484], ["C", 0.0, 0.8333, 0.484], ["C", 0.0, 0.3333, 0.484], ["Si", 0.1667, 0.6667, 0.442], ["Si", 0.3333, 0.0, 0.442], ["Si", 0.1667, 0.1667, 0.442], ["Si", 0.3333, 0.5, 0.442], ["Si", 0.5, 0.8333, 0.442], ["Si", 0.5, 0.3333, 0.442], ["Si", 0.6667, 0.6667, 0.442], ["Si", 0.8333, 0.0, 0.442], ["Si", 0.6667, 0.1667, 0.442], ["Si", 0.8333, 0.5, 0.442], ["Si", 0.0, 0.8333, 0.442], ["Si", 0.0, 0.3333, 0.442], ["C", 1.0, 0.5, 0.4281], ["C", 0.1667, 0.8333, 0.4281], ["C", 0.0, 0.0, 0.4281], ["C", 0.1667, 0.3333, 0.4281], ["C", 0.3333, 0.6667, 0.4281], ["C", 0.3333, 0.1667, 0.4281], ["C", 0.5, 0.5, 0.4281], ["C", 0.6667, 0.8333, 0.4281], ["C", 0.5, 1.0, 0.4281], ["C", 0.6667, 0.3333, 0.4281], ["C", 0.8333, 0.6667, 0.4281], ["C", 0.8333, 0.1667, 0.4281], ["Si", 1.0, 0.5, 0.3859], ["Si", 0.1667, 0.8333, 0.3859], ["Si", 0.0, 0.0, 0.3859], ["Si", 0.1667, 0.3333, 0.3859], ["Si", 0.3333, 0.6667, 0.3859], ["Si", 0.3333, 0.1667, 0.3859], ["Si", 0.5, 0.5, 0.3859], ["Si", 0.6667, 0.8333, 0.3859], ["Si", 0.5, 1.0, 0.3859], ["Si", 0.6667, 0.3333, 0.3859], ["Si", 0.8333, 0.6667, 0.3859], ["Si", 0.8333, 0.1667, 0.3859], ["C", 0.1667, 0.6667, 0.3719], ["C", 0.3333, 0.0, 0.3719], ["C", 0.1667, 0.1667, 0.3719], ["C", 0.3333, 0.5, 0.3719], ["C", 0.5, 0.8333, 0.3719], ["C", 0.5, 0.3333, 0.3719], ["C", 0.6667, 0.6667, 0.3719], ["C", 0.8333, 0.0, 0.3719], ["C", 0.6667, 0.1667, 0.3719], ["C", 0.8333, 0.5, 0.3719], ["C", 0.0, 0.8333, 0.3719], ["C", 0.0, 0.3333, 0.3719], ["H", 0.1667, 0.6667, 0.3481], ["H", 0.3333, 0.0, 0.3481], ["H", 0.1667, 0.1667, 0.3481], ["H", 0.3333, 0.5, 0.3481], ["H", 0.5, 0.8333, 0.3481], ["H", 0.5, 0.3333, 0.3481], ["H", 0.6667, 0.6667, 0.3481], ["H", 0.8333, 0.0, 0.3481], ["H", 0.6667, 0.1667, 0.3481], ["H", 0.8333, 0.5, 0.3481], ["H", 0.0, 0.8333, 0.3481], ["H", 0.0, 0.3333, 0.3481], ["Si", 0.9983, 0.5017, 0.0001], ["Si", 0.1637, 0.8367, 0.9997], ["Si", 0.9987, 0.0022, 0.9998], ["Si", 0.1672, 0.3382, 0.0002], ["Si", 0.3299, 0.6705, 0.9992], ["Si", 0.3307, 0.1717, 0.0], ["Si", 0.5003, 0.5051, 0.999], ["Si", 0.6669, 0.8436, 0.0008], ["Si", 0.496, 0.001, 0.0005], ["Si", 0.664, 0.3333, 0.0007], ["Si", 0.8262, 0.6655, 0.9976], ["Si", 0.8333, 0.1717, 0.0007], ["C", 0.1636, 0.6698, 0.0137], ["C", 0.3302, 0.0038, 0.0138], ["C", 0.1644, 0.1697, 0.014], ["C", 0.3339, 0.5046, 0.0134], ["C", 0.4969, 0.8351, 0.0142], ["C", 0.4986, 0.3371, 0.0136], ["C", 0.6651, 0.672, 0.0128], ["C", 0.8353, 0.0056, 0.0143], ["C", 0.664, 0.1667, 0.0144], ["C", 0.8314, 0.5023, 0.0134], ["C", 0.995, 0.8324, 0.0128], ["C", 0.0009, 0.3372, 0.0143], ["Si", 0.166, 0.6672, 0.0559], ["Si", 0.3328, 0.0007, 0.056], ["Si", 0.1661, 0.1672, 0.056], ["Si", 0.3337, 0.501, 0.0557], ["Si", 0.4992, 0.8332, 0.0561], ["Si", 0.4996, 0.3339, 0.0559], ["Si", 0.6664, 0.6674, 0.0556], ["Si", 0.834, 0.0012, 0.0562], ["Si", 0.6661, 0.1664, 0.0562], ["Si", 0.8334, 0.5009, 0.0557], ["Si", 0.9988, 0.8325, 0.0555], ["Si", 0.0004, 0.334, 0.0562], ["C", 0.1667, 0.5, 0.07], ["C", 0.3333, 0.8333, 0.07], ["C", 0.1667, 1.0, 0.07], ["C", 0.3333, 0.3333, 0.07], ["C", 0.5, 0.6667, 0.07], ["C", 0.5, 0.1667, 0.07], ["C", 0.6667, 0.5, 0.07], ["C", 0.8333, 0.8333, 0.07], ["C", 0.6667, 1.0, 0.07], ["C", 0.8333, 0.3333, 0.07], ["C", 0.0, 0.6667, 0.07], ["C", 0.0, 0.1667, 0.07], ["Si", 0.1667, 0.5, 0.1121], ["Si", 0.3333, 0.8333, 0.1121], ["Si", 0.1667, 1.0, 0.1121], ["Si", 0.3333, 0.3333, 0.1121], ["Si", 0.5, 0.6667, 0.1121], ["Si", 0.5, 0.1667, 0.1121], ["Si", 0.6667, 0.5, 0.1121], ["Si", 0.8333, 0.8333, 0.1121], ["Si", 0.6667, 1.0, 0.1121], ["Si", 0.8333, 0.3333, 0.1121], ["Si", 0.0, 0.6667, 0.1121], ["Si", 0.0, 0.1667, 0.1121], ["C", 0.1667, 0.6667, 0.1262], ["C", 0.3333, 0.0, 0.1262], ["C", 0.1667, 0.1667, 0.1262], ["C", 0.3333, 0.5, 0.1262], ["C", 0.5, 0.8333, 0.1262], ["C", 0.5, 0.3333, 0.1262], ["C", 0.6667, 0.6667, 0.1262], ["C", 0.8333, 0.0, 0.1262], ["C", 0.6667, 0.1667, 0.1262], ["C", 0.8333, 0.5, 0.1262], ["C", 0.0, 0.8333, 0.1262], ["C", 0.0, 0.3333, 0.1262], ["Si", 0.1667, 0.6667, 0.1682], ["Si", 0.3333, 0.0, 0.1682], ["Si", 0.1667, 0.1667, 0.1682], ["Si", 0.3333, 0.5, 0.1682], ["Si", 0.5, 0.8333, 0.1682], ["Si", 0.5, 0.3333, 0.1682], ["Si", 0.6667, 0.6667, 0.1682], ["Si", 0.8333, 0.0, 0.1682], ["Si", 0.6667, 0.1667, 0.1682], ["Si", 0.8333, 0.5, 0.1682], ["Si", 0.0, 0.8333, 0.1682], ["Si", 0.0, 0.3333, 0.1682], ["C", 1.0, 0.5, 0.1821], ["C", 0.1667, 0.8333, 0.1821], ["C", 0.0, 0.0, 0.1821], ["C", 0.1667, 0.3333, 0.1821], ["C", 0.3333, 0.6667, 0.1821], ["C", 0.3333, 0.1667, 0.1821], ["C", 0.5, 0.5, 0.1821], ["C", 0.6667, 0.8333, 0.1821], ["C", 0.5, 1.0, 0.1821], ["C", 0.6667, 0.3333, 0.1821], ["C", 0.8333, 0.6667, 0.1821], ["C", 0.8333, 0.1667, 0.1821], ["Si", 1.0, 0.5, 0.2243], ["Si", 0.1667, 0.8333, 0.2243], ["Si", 0.0, 0.0, 0.2243], ["Si", 0.1667, 0.3333, 0.2243], ["Si", 0.3333, 0.6667, 0.2243], ["Si", 0.3333, 0.1667, 0.2243], ["Si", 0.5, 0.5, 0.2243], ["Si", 0.6667, 0.8333, 0.2243], ["Si", 0.5, 1.0, 0.2243], ["Si", 0.6667, 0.3333, 0.2243], ["Si", 0.8333, 0.6667, 0.2243], ["Si", 0.8333, 0.1667, 0.2243], ["C", 0.1667, 0.6667, 0.2383], ["C", 0.3333, 0.0, 0.2383], ["C", 0.1667, 0.1667, 0.2383], ["C", 0.3333, 0.5, 0.2383], ["C", 0.5, 0.8333, 0.2383], ["C", 0.5, 0.3333, 0.2383], ["C", 0.6667, 0.6667, 0.2383], ["C", 0.8333, 0.0, 0.2383], ["C", 0.6667, 0.1667, 0.2383], ["C", 0.8333, 0.5, 0.2383], ["C", 0.0, 0.8333, 0.2383], ["C", 0.0, 0.3333, 0.2383], ["H", 0.1667, 0.6667, 0.2621], ["H", 0.3333, 0.0, 0.2621], ["H", 0.1667, 0.1667, 0.2621], ["H", 0.3333, 0.5, 0.2621], ["H", 0.5, 0.8333, 0.2621], ["H", 0.5, 0.3333, 0.2621], ["H", 0.6667, 0.6667, 0.2621], ["H", 0.8333, 0.0, 0.2621], ["H", 0.6667, 0.1667, 0.2621], ["H", 0.8333, 0.5, 0.2621], ["H", 0.0, 0.8333, 0.2621], ["H", 0.0, 0.3333, 0.2621], ["N", 0.1256, 0.5188, 0.7525], ["O", 0.8552, 0.0368, 0.8969], ["Ta", 0.0866, 0.6616, 0.7399], ["Ta", 0.4062, 0.357, 0.793], ["O", 0.307, 0.351, 0.7488], ["Ta", 0.1346, 0.984, 0.9337], ["O", 0.1835, 0.3539, 0.9633], ["O", 0.7057, 0.1491, 0.9144], ["N", 0.0497, 0.2832, 0.8545], ["N", 0.2213, 0.8958, 0.8183], ["O", 0.4657, 0.0974, 0.744], ["O", 0.2877, 0.1386, 0.7735], ["O", 0.0731, 0.5414, 0.8198], ["O", 0.8079, 0.1484, 0.6476], ["Ta", 0.0047, 0.6836, 0.6743], ["O", 0.834, 0.1874, 0.9646], ["O", 0.6592, 0.8564, 0.6473], ["N", 0.7437, 0.1484, 0.7066], ["O", 0.7238, 0.8873, 0.7027], ["O", 0.2997, 0.9777, 0.916], ["Ta", 0.882, 0.9026, 0.7216], ["Ta", 0.3493, 0.8485, 0.9348], ["O", 0.9957, 0.4869, 0.9632], ["Ta", 0.6262, 0.7399, 0.7781], ["Ta", 0.8056, 0.3167, 0.9368], ["O", 0.4319, 0.6578, 0.7658], ["N", 0.9274, 0.7107, 0.838], ["O", 0.4418, 0.1043, 0.8654], ["Ta", 0.7245, 0.6118, 0.8387], ["O", 0.7379, 0.7319, 0.7482], ["Ta", 0.6821, 0.5658, 0.9246], ["O", 0.3177, 0.1812, 0.9634], ["O", 0.4421, 0.6163, 0.7069], ["O", 0.4783, 0.9854, 0.9643], ["O", 0.6698, 0.3393, 0.6456], ["Ta", 0.511, 0.3321, 0.6665], ["Ta", 0.9045, 0.0199, 0.797], ["O", 0.9461, 0.7974, 0.7013], ["O", 0.6877, 0.9386, 0.7738], ["O", 0.7493, 0.2174, 0.8546], ["Ta", 0.3156, 0.9335, 0.6807], ["O", 0.0248, 0.8871, 0.9028], ["Ta", 0.3421, 0.9962, 0.784], ["Ta", 0.6969, 0.9273, 0.9244], ["O", 0.9734, 0.6797, 0.7721], ["N", 0.2678, 0.0664, 0.7025], ["Ta", 0.3467, 0.5143, 0.6717], ["O", 0.5037, 0.3949, 0.9137], ["Ta", 0.2947, 0.5155, 0.7383], ["O", 0.4037, 0.2562, 0.8263], ["O", 0.0479, 0.0496, 0.8224], ["O", 0.2055, 0.1703, 0.9122], ["Ta", 0.1614, 0.5204, 0.933], ["Ta", 0.8917, 0.2198, 0.881], ["Ta", 0.3317, 0.3393, 0.9346], ["O", 0.6783, 0.8836, 0.9653], ["Ta", 0.1661, 0.1502, 0.6739], ["N", 0.3447, 0.1652, 0.6478], ["Ta", 0.6529, 0.9945, 0.679], ["N", 0.534, 0.0937, 0.8025], ["O", 0.7998, 0.6498, 0.9614], ["N", 0.3082, 0.6739, 0.9614], ["O", 0.2557, 0.8241, 0.7605], ["O", 0.7572, 0.8147, 0.8138], ["O", 0.3445, 0.3292, 0.6932], ["N", 0.1752, 0.3228, 0.6506], ["O", 0.6691, 0.3291, 0.9646], ["O", 0.9674, 0.9899, 0.7602], ["La", 0.1951, 0.0334, 0.8606], ["O", 0.2891, 0.4685, 0.9139], ["O", 0.7904, 0.4777, 0.9165], ["O", 0.6969, 0.7575, 0.9184], ["O", 0.5575, 0.5607, 0.8061], ["O", 0.5699, 0.3205, 0.7057], ["O", 0.9996, 0.5232, 0.6477], ["O", 0.2519, 0.399, 0.8026], ["O", 0.1835, 0.4511, 0.7007], ["O", 0.684, 0.6, 0.8782], ["O", 0.1692, 0.85, 0.9627], ["O", 0.5394, 0.3633, 0.7645], ["Ta", 0.5774, 0.2094, 0.8379], ["Ta", 0.0576, 0.7089, 0.8112], ["N", 0.1817, 0.7619, 0.7017], ["O", 0.8561, 0.6736, 0.6468], ["N", 0.9794, 0.3697, 0.9109], ["Ta", 0.3967, 0.2239, 0.7314], ["La", 0.7022, 0.1661, 0.7579], ["La", 0.9443, 0.3294, 0.6842], ["O", 0.9351, 0.539, 0.7076], ["O", 0.496, 0.0027, 0.6475], ["O", 0.1974, 0.6828, 0.9112], ["N", 0.9154, 0.2063, 0.7938], ["Ta", 0.0697, 0.3607, 0.8165], ["O", 0.5084, 0.8647, 0.9116], ["O", 0.0062, 0.9973, 0.9632], ["O", 0.5013, 0.4985, 0.9619], ["O", 0.3332, 0.6496, 0.6463], ["O", 0.0303, 0.0169, 0.6457], ["O", 0.6873, 0.4233, 0.8313], ["N", 0.169, 0.8335, 0.6482], ["N", 0.5022, 0.4971, 0.649], ["O", 0.0138, 0.0957, 0.7028], ["O", 0.4687, 0.9127, 0.698]]}, "structure_after_r2scan": {"lattice_angstrom": [[9.228, 5.328, 0.0], [-9.228, 5.328, 0.0], [0.0, 0.0, 44.911]], "sites_fractional": [["Si", 0.0012, 0.5012, 0.6104], ["Si", 0.1684, 0.8329, 0.6102], ["Si", 0.0047, 0.9998, 0.6094], ["Si", 0.1679, 0.3274, 0.6118], ["Si", 0.3343, 0.6632, 0.6098], ["Si", 0.3355, 0.1637, 0.6089], ["Si", 0.5033, 0.4997, 0.61], ["Si", 0.6674, 0.8344, 0.6116], ["Si", 0.4994, 0.9976, 0.6107], ["Si", 0.671, 0.3324, 0.6084], ["Si", 0.8374, 0.6671, 0.6105], ["Si", 0.8291, 0.1594, 0.611], ["C", 0.1683, 0.6652, 0.5965], ["C", 0.3346, 0.9975, 0.5959], ["C", 0.1694, 0.1658, 0.5955], ["C", 0.3338, 0.4965, 0.5965], ["C", 0.4997, 0.8314, 0.5966], ["C", 0.5031, 0.3329, 0.5957], ["C", 0.6696, 0.6676, 0.5975], ["C", 0.8357, 0.9983, 0.5966], ["C", 0.6665, 0.1635, 0.5962], ["C", 0.8358, 0.5001, 0.5958], ["C", 0.0019, 0.8325, 0.596], ["C", 0.9995, 0.3307, 0.5986], ["Si", 0.167, 0.6665, 0.5543], ["Si", 0.3334, 0.9992, 0.554], ["Si", 0.1672, 0.1669, 0.5539], ["Si", 0.3332, 0.4989, 0.5543], ["Si", 0.4997, 0.833, 0.5545], ["Si", 0.5002, 0.3333, 0.5538], ["Si", 0.6673, 0.6671, 0.5547], ["Si", 0.8336, 0.9995, 0.5545], ["Si", 0.6664, 0.1656, 0.5541], ["Si", 0.8339, 0.5002, 0.554], ["Si", 0.0002, 0.8332, 0.5542], ["Si", 0.9999, 0.3327, 0.555], ["C", 0.1667, 0.5, 0.5402], ["C", 0.3333, 0.8333, 0.5402], ["C", 0.1667, 1.0, 0.5402], ["C", 0.3333, 0.3333, 0.5402], ["C", 0.5, 0.6667, 0.5402], ["C", 0.5, 0.1667, 0.5402], ["C", 0.6667, 0.5, 0.5402], ["C", 0.8333, 0.8333, 0.5402], ["C", 0.6667, 1.0, 0.5402], ["C", 0.8333, 0.3333, 0.5402], ["C", 0.0, 0.6667, 0.5402], ["C", 0.0, 0.1667, 0.5402], ["Si", 0.1667, 0.5, 0.4981], ["Si", 0.3333, 0.8333, 0.4981], ["Si", 0.1667, 1.0, 0.4981], ["Si", 0.3333, 0.3333, 0.4981], ["Si", 0.5, 0.6667, 0.4981], ["Si", 0.5, 0.1667, 0.4981], ["Si", 0.6667, 0.5, 0.4981], ["Si", 0.8333, 0.8333, 0.4981], ["Si", 0.6667, 1.0, 0.4981], ["Si", 0.8333, 0.3333, 0.4981], ["Si", 0.0, 0.6667, 0.4981], ["Si", 0.0, 0.1667, 0.4981], ["C", 0.1667, 0.6667, 0.484], ["C", 0.3333, 0.0, 0.484], ["C", 0.1667, 0.1667, 0.484], ["C", 0.3333, 0.5, 0.484], ["C", 0.5, 0.8333, 0.484], ["C", 0.5, 0.3333, 0.484], ["C", 0.6667, 0.6667, 0.484], ["C", 0.8333, 0.0, 0.484], ["C", 0.6667, 0.1667, 0.484], ["C", 0.8333, 0.5, 0.484], ["C", 0.0, 0.8333, 0.484], ["C", 0.0, 0.3333, 0.484], ["Si", 0.1667, 0.6667, 0.442], ["Si", 0.3333, 0.0, 0.442], ["Si", 0.1667, 0.1667, 0.442], ["Si", 0.3333, 0.5, 0.442], ["Si", 0.5, 0.8333, 0.442], ["Si", 0.5, 0.3333, 0.442], ["Si", 0.6667, 0.6667, 0.442], ["Si", 0.8333, 0.0, 0.442], ["Si", 0.6667, 0.1667, 0.442], ["Si", 0.8333, 0.5, 0.442], ["Si", 0.0, 0.8333, 0.442], ["Si", 0.0, 0.3333, 0.442], ["C", 1.0, 0.5, 0.4281], ["C", 0.1667, 0.8333, 0.4281], ["C", 0.0, 0.0, 0.4281], ["C", 0.1667, 0.3333, 0.4281], ["C", 0.3333, 0.6667, 0.4281], ["C", 0.3333, 0.1667, 0.4281], ["C", 0.5, 0.5, 0.4281], ["C", 0.6667, 0.8333, 0.4281], ["C", 0.5, 1.0, 0.4281], ["C", 0.6667, 0.3333, 0.4281], ["C", 0.8333, 0.6667, 0.4281], ["C", 0.8333, 0.1667, 0.4281], ["Si", 1.0, 0.5, 0.3859], ["Si", 0.1667, 0.8333, 0.3859], ["Si", 0.0, 0.0, 0.3859], ["Si", 0.1667, 0.3333, 0.3859], ["Si", 0.3333, 0.6667, 0.3859], ["Si", 0.3333, 0.1667, 0.3859], ["Si", 0.5, 0.5, 0.3859], ["Si", 0.6667, 0.8333, 0.3859], ["Si", 0.5, 1.0, 0.3859], ["Si", 0.6667, 0.3333, 0.3859], ["Si", 0.8333, 0.6667, 0.3859], ["Si", 0.8333, 0.1667, 0.3859], ["C", 0.1667, 0.6667, 0.3719], ["C", 0.3333, 0.0, 0.3719], ["C", 0.1667, 0.1667, 0.3719], ["C", 0.3333, 0.5, 0.3719], ["C", 0.5, 0.8333, 0.3719], ["C", 0.5, 0.3333, 0.3719], ["C", 0.6667, 0.6667, 0.3719], ["C", 0.8333, 0.0, 0.3719], ["C", 0.6667, 0.1667, 0.3719], ["C", 0.8333, 0.5, 0.3719], ["C", 0.0, 0.8333, 0.3719], ["C", 0.0, 0.3333, 0.3719], ["H", 0.1667, 0.6667, 0.3481], ["H", 0.3333, 0.0, 0.3481], ["H", 0.1667, 0.1667, 0.3481], ["H", 0.3333, 0.5, 0.3481], ["H", 0.5, 0.8333, 0.3481], ["H", 0.5, 0.3333, 0.3481], ["H", 0.6667, 0.6667, 0.3481], ["H", 0.8333, 0.0, 0.3481], ["H", 0.6667, 0.1667, 0.3481], ["H", 0.8333, 0.5, 0.3481], ["H", 0.0, 0.8333, 0.3481], ["H", 0.0, 0.3333, 0.3481], ["Si", 0.9982, 0.499, 0.0001], ["Si", 0.1637, 0.8343, 0.0], ["Si", 0.9984, 0.9997, 0.0], ["Si", 0.1671, 0.3356, 0.0003], ["Si", 0.3298, 0.6677, 0.9994], ["Si", 0.3305, 0.1688, 0.0003], ["Si", 0.4995, 0.5016, 0.9991], ["Si", 0.6668, 0.8403, 0.0009], ["Si", 0.4961, 0.9985, 0.0006], ["Si", 0.6642, 0.3314, 0.0005], ["Si", 0.8261, 0.6629, 0.9978], ["Si", 0.833, 0.1693, 0.0011], ["C", 0.1634, 0.6676, 0.0138], ["C", 0.3305, 0.0016, 0.0139], ["C", 0.1641, 0.1675, 0.014], ["C", 0.3337, 0.5021, 0.0135], ["C", 0.4973, 0.833, 0.0142], ["C", 0.4988, 0.3346, 0.0136], ["C", 0.6647, 0.6694, 0.0128], ["C", 0.8349, 0.0031, 0.0143], ["C", 0.6635, 0.1649, 0.0143], ["C", 0.8315, 0.5001, 0.0133], ["C", 0.995, 0.8303, 0.0129], ["C", 0.001, 0.335, 0.0144], ["Si", 0.1658, 0.6667, 0.0559], ["Si", 0.3328, 0.0004, 0.056], ["Si", 0.166, 0.1668, 0.056], ["Si", 0.3338, 0.5006, 0.0557], ["Si", 0.4992, 0.8328, 0.0561], ["Si", 0.4996, 0.3334, 0.0558], ["Si", 0.6662, 0.6669, 0.0555], ["Si", 0.834, 0.0007, 0.0562], ["Si", 0.6657, 0.166, 0.0561], ["Si", 0.8334, 0.5005, 0.0557], ["Si", 0.9986, 0.832, 0.0555], ["Si", 0.0005, 0.3336, 0.0562], ["C", 0.1667, 0.5, 0.07], ["C", 0.3333, 0.8333, 0.07], ["C", 0.1667, 1.0, 0.07], ["C", 0.3333, 0.3333, 0.07], ["C", 0.5, 0.6667, 0.07], ["C", 0.5, 0.1667, 0.07], ["C", 0.6667, 0.5, 0.07], ["C", 0.8333, 0.8333, 0.07], ["C", 0.6667, 1.0, 0.07], ["C", 0.8333, 0.3333, 0.07], ["C", 0.0, 0.6667, 0.07], ["C", 0.0, 0.1667, 0.07], ["Si", 0.1667, 0.5, 0.1121], ["Si", 0.3333, 0.8333, 0.1121], ["Si", 0.1667, 1.0, 0.1121], ["Si", 0.3333, 0.3333, 0.1121], ["Si", 0.5, 0.6667, 0.1121], ["Si", 0.5, 0.1667, 0.1121], ["Si", 0.6667, 0.5, 0.1121], ["Si", 0.8333, 0.8333, 0.1121], ["Si", 0.6667, 1.0, 0.1121], ["Si", 0.8333, 0.3333, 0.1121], ["Si", 0.0, 0.6667, 0.1121], ["Si", 0.0, 0.1667, 0.1121], ["C", 0.1667, 0.6667, 0.1262], ["C", 0.3333, 0.0, 0.1262], ["C", 0.1667, 0.1667, 0.1262], ["C", 0.3333, 0.5, 0.1262], ["C", 0.5, 0.8333, 0.1262], ["C", 0.5, 0.3333, 0.1262], ["C", 0.6667, 0.6667, 0.1262], ["C", 0.8333, 0.0, 0.1262], ["C", 0.6667, 0.1667, 0.1262], ["C", 0.8333, 0.5, 0.1262], ["C", 0.0, 0.8333, 0.1262], ["C", 0.0, 0.3333, 0.1262], ["Si", 0.1667, 0.6667, 0.1682], ["Si", 0.3333, 0.0, 0.1682], ["Si", 0.1667, 0.1667, 0.1682], ["Si", 0.3333, 0.5, 0.1682], ["Si", 0.5, 0.8333, 0.1682], ["Si", 0.5, 0.3333, 0.1682], ["Si", 0.6667, 0.6667, 0.1682], ["Si", 0.8333, 0.0, 0.1682], ["Si", 0.6667, 0.1667, 0.1682], ["Si", 0.8333, 0.5, 0.1682], ["Si", 0.0, 0.8333, 0.1682], ["Si", 0.0, 0.3333, 0.1682], ["C", 1.0, 0.5, 0.1821], ["C", 0.1667, 0.8333, 0.1821], ["C", 0.0, 0.0, 0.1821], ["C", 0.1667, 0.3333, 0.1821], ["C", 0.3333, 0.6667, 0.1821], ["C", 0.3333, 0.1667, 0.1821], ["C", 0.5, 0.5, 0.1821], ["C", 0.6667, 0.8333, 0.1821], ["C", 0.5, 1.0, 0.1821], ["C", 0.6667, 0.3333, 0.1821], ["C", 0.8333, 0.6667, 0.1821], ["C", 0.8333, 0.1667, 0.1821], ["Si", 1.0, 0.5, 0.2243], ["Si", 0.1667, 0.8333, 0.2243], ["Si", 0.0, 0.0, 0.2243], ["Si", 0.1667, 0.3333, 0.2243], ["Si", 0.3333, 0.6667, 0.2243], ["Si", 0.3333, 0.1667, 0.2243], ["Si", 0.5, 0.5, 0.2243], ["Si", 0.6667, 0.8333, 0.2243], ["Si", 0.5, 1.0, 0.2243], ["Si", 0.6667, 0.3333, 0.2243], ["Si", 0.8333, 0.6667, 0.2243], ["Si", 0.8333, 0.1667, 0.2243], ["C", 0.1667, 0.6667, 0.2383], ["C", 0.3333, 0.0, 0.2383], ["C", 0.1667, 0.1667, 0.2383], ["C", 0.3333, 0.5, 0.2383], ["C", 0.5, 0.8333, 0.2383], ["C", 0.5, 0.3333, 0.2383], ["C", 0.6667, 0.6667, 0.2383], ["C", 0.8333, 0.0, 0.2383], ["C", 0.6667, 0.1667, 0.2383], ["C", 0.8333, 0.5, 0.2383], ["C", 0.0, 0.8333, 0.2383], ["C", 0.0, 0.3333, 0.2383], ["H", 0.1667, 0.6667, 0.2621], ["H", 0.3333, 0.0, 0.2621], ["H", 0.1667, 0.1667, 0.2621], ["H", 0.3333, 0.5, 0.2621], ["H", 0.5, 0.8333, 0.2621], ["H", 0.5, 0.3333, 0.2621], ["H", 0.6667, 0.6667, 0.2621], ["H", 0.8333, 0.0, 0.2621], ["H", 0.6667, 0.1667, 0.2621], ["H", 0.8333, 0.5, 0.2621], ["H", 0.0, 0.8333, 0.2621], ["H", 0.0, 0.3333, 0.2621], ["N", 0.1327, 0.5064, 0.7529], ["O", 0.8531, 0.0212, 0.8984], ["Ta", 0.0897, 0.6457, 0.7395], ["Ta", 0.4119, 0.3343, 0.7942], ["O", 0.3132, 0.3326, 0.7496], ["Ta", 0.1327, 0.979, 0.9343], ["O", 0.1836, 0.3499, 0.9633], ["O", 0.7072, 0.145, 0.914], ["N", 0.0556, 0.2624, 0.8569], ["N", 0.2283, 0.8703, 0.8181], ["O", 0.47, 0.0822, 0.7443], ["O", 0.294, 0.1212, 0.7753], ["O", 0.0776, 0.5135, 0.8205], ["O", 0.8072, 0.1417, 0.6475], ["Ta", 0.0068, 0.6747, 0.6735], ["O", 0.8336, 0.1831, 0.9651], ["O", 0.6618, 0.848, 0.6471], ["N", 0.7528, 0.1349, 0.707], ["O", 0.726, 0.8737, 0.7027], ["O", 0.2972, 0.971, 0.9157], ["Ta", 0.8836, 0.8882, 0.7218], ["Ta", 0.3478, 0.8431, 0.9352], ["O", 0.9965, 0.4826, 0.9631], ["Ta", 0.6321, 0.7145, 0.7786], ["Ta", 0.8073, 0.3096, 0.937], ["O", 0.438, 0.6343, 0.7669], ["N", 0.9405, 0.6891, 0.8386], ["O", 0.4468, 0.0718, 0.865], ["Ta", 0.7354, 0.5934, 0.8394], ["O", 0.7403, 0.7107, 0.7476], ["Ta", 0.6833, 0.5526, 0.9253], ["O", 0.3167, 0.1753, 0.9636], ["O", 0.437, 0.6066, 0.7072], ["O", 0.4781, 0.9812, 0.9643], ["O", 0.6704, 0.3351, 0.6453], ["Ta", 0.5105, 0.3253, 0.6664], ["Ta", 0.9116, 0.9945, 0.7978], ["O", 0.949, 0.785, 0.7012], ["O", 0.6969, 0.915, 0.7752], ["O", 0.7564, 0.1978, 0.8542], ["Ta", 0.3182, 0.9228, 0.6811], ["O", 0.0213, 0.8749, 0.9041], ["Ta", 0.3468, 0.9773, 0.7841], ["Ta", 0.6907, 0.9094, 0.9242], ["O", 0.975, 0.6544, 0.7725], ["N", 0.2728, 0.0578, 0.7024], ["Ta", 0.3446, 0.5057, 0.6714], ["O", 0.5053, 0.3825, 0.9142], ["Ta", 0.2978, 0.4964, 0.7386], ["O", 0.414, 0.2358, 0.8277], ["O", 0.0568, 0.0295, 0.8232], ["O", 0.2043, 0.1631, 0.9124], ["Ta", 0.1623, 0.5136, 0.9333], ["Ta", 0.8946, 0.2048, 0.8821], ["Ta", 0.3325, 0.3331, 0.9346], ["O", 0.6775, 0.8757, 0.9652], ["Ta", 0.1686, 0.143, 0.674], ["N", 0.3444, 0.1612, 0.6475], ["Ta", 0.6562, 0.9833, 0.6786], ["N", 0.5392, 0.0717, 0.8025], ["O", 0.8017, 0.6459, 0.9614], ["N", 0.3085, 0.6693, 0.9616], ["O", 0.2603, 0.8082, 0.76], ["O", 0.7655, 0.7904, 0.8146], ["O", 0.3478, 0.3216, 0.6931], ["N", 0.1751, 0.3174, 0.6507], ["O", 0.6701, 0.3284, 0.9643], ["O", 0.9747, 0.9685, 0.7604], ["La", 0.1964, 0.9957, 0.8614], ["O", 0.2918, 0.4637, 0.9139], ["O", 0.7968, 0.4719, 0.9163], ["O", 0.6828, 0.7369, 0.9182], ["O", 0.5684, 0.5377, 0.8067], ["O", 0.5721, 0.3102, 0.7053], ["O", 0.0, 0.5154, 0.6475], ["O", 0.2572, 0.3721, 0.8042], ["O", 0.184, 0.4282, 0.7016], ["O", 0.6942, 0.59, 0.8786], ["O", 0.1702, 0.8463, 0.9629], ["O", 0.5451, 0.346, 0.7649], ["Ta", 0.5811, 0.1858, 0.8383], ["Ta", 0.0649, 0.6818, 0.8109], ["N", 0.186, 0.7506, 0.7014], ["O", 0.8586, 0.6682, 0.6467], ["N", 0.9822, 0.3588, 0.9118], ["Ta", 0.4056, 0.2117, 0.7318], ["La", 0.7078, 0.1386, 0.7588], ["La", 0.9476, 0.3202, 0.684], ["O", 0.9419, 0.529, 0.7072], ["O", 0.4975, 0.9969, 0.6477], ["O", 0.1972, 0.6759, 0.9116], ["N", 0.9212, 0.1807, 0.795], ["Ta", 0.075, 0.3336, 0.8184], ["O", 0.5043, 0.8565, 0.9114], ["O", 0.0048, 0.9932, 0.9635], ["O", 0.4993, 0.4913, 0.9621], ["O", 0.3315, 0.644, 0.6467], ["O", 0.0307, 0.0142, 0.6457], ["O", 0.6947, 0.4025, 0.8335], ["N", 0.169, 0.828, 0.6486], ["N", 0.5003, 0.4897, 0.649], ["O", 0.0185, 0.0817, 0.7036], ["O", 0.475, 0.905, 0.698]]}, "definitions": "The barrier for holes is the channel's valence edge less the insulator's, and that for electrons is the insulator's conduction edge less the channel's. By our own rule, the glass's valence edge passes over one filled level for every 20 anions, which in oxides usually puts it 0.2 to 0.7 eV under the highest, and with nitrogen can put it further. Its conduction edge passes over up to as many empty levels that are spread over fewer than ten atoms.", "run_times": ["r²SCAN and HSE06 on the channel's crystal (8 atoms): 8 s on 16 vCPUs (Intel Xeon).", "melt, quench and vibrations of the glass with PET-MAD, 6 runs (99 atoms): 1,148 to 2,768 s each on 4 vCPUs (AMD EPYC, Intel Xeon).", "r²SCAN relaxation of the glass in the DFT code, 6 runs (99 atoms): 206 to 653 s each on 16 vCPUs (AMD EPYC, Intel Xeon).", "levels of the glass in the DFT code, once with HSE06 and twice with dielectric-dependent PBE0, 6 runs (99 atoms): 255 to 843 s each on 16 vCPUs (AMD EPYC).", "melt and quench of the insulator on the channel with PET-MAD, 10 runs (271 atoms): 678 to 1,965 s each on 16 vCPUs (AMD EPYC, Intel Xeon).", "r²SCAN relaxation of the stack in the DFT code, 10 runs (367 atoms): 216 to 543 s each on 16 vCPUs (AMD EPYC, Intel Xeon)."]}